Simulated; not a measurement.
{"formula": "Rb2HAsO4·6H2O", "space_group": "Cc", "property": "refractive index and optical absorption", "method": {"name": "r²SCAN by independent particles, moved to HSE06's gap, without excitons, local fields, phonons or spin–orbit coupling", "program": "dft", "known_error": "In our tests on 54 crystals with direct gaps over 1.2 eV, it missed the refractive index measured below the gap by 3% on average, while Abbe numbers were about a quarter too high, and absorption near the edge was often only half the measured."}, "notes": ["The onsets share the error of HSE06's gap. In our tests on 19 crystals other than halides to which it gave over 6 eV, HSE06 missed the measured gap, mostly an edge of absorption, by 0.65 eV on average, and was usually too narrow.", "The remaining notes are on the crystal's structure and ground state.", "The gap in r²SCAN is typically 20 to 30% too narrow, by our tests."], "values": {"refractive_index_at_long_wavelengths": 1.48, "electronic_permittivity": 2.2, "refractive_index_at_589_nm": 1.49, "refractive_index_at_589_nm_by_polarisation": {"at 43° from a": 1.48, "along b": 1.5, "at 39° from c": 1.5}, "birefringence_at_long_wavelengths": 0.014, "birefringence_at_589_nm": 0.014, "abbe_number": 69, "onset_of_direct_absorption_at_1_per_μm_eV": 6.87, "onset_above_band_gap_eV": 0.68, "onset_of_direct_absorption_at_10_per_μm_eV": 7.42, "direct_absorption_at_589_nm_per_μm": 0, "efficiency_of_an_ideal_solar_cell_0.5_μm_thick_by_direct_absorption_percent": 0.0}, "structure": {"cell": {"a": 9.275, "b": 9.591, "c": 12.953, "beta": 93.89}, "sites": [["Rb", "4a", 0, 0.1207, 0], ["Rb", "4a", 0.1228, 0.2506, 0.7121], ["H", "4a", 0.0201, 0.0554, 0.2706], ["H", "4a", 0.1006, 0.2302, 0.4514], ["H", "4a", 0.157, 0.4767, 0.4509], ["H", "4a", 0.2029, 0.4685, 0.065], ["H", "4a", 0.2339, 0.1383, 0.4717], ["H", "4a", 0.274, 0.3098, 0.9438], ["H", "4a", 0.2808, 0.1346, 0.1567], ["H", "4a", 0.3068, 0.141, 0.3237], ["H", "4a", 0.335, 0.133, 0.0448], ["H", "4a", 0.3734, 0.1937, 0.8955], ["H", "4a", 0.3671, 0.4799, 0.256], ["H", "4a", 0.3993, 0.0659, 0.6388], ["H", "4a", 0.4302, 0.0414, 0.3695], ["As", "4a", 0.0857, 0.3421, 0.2422], ["O", "4a", 0.0362, 0.3767, 0.3627], ["O", "4a", 0.1425, 0.1614, 0.5003], ["O", "4a", 0.1499, 0.179, 0.234], ["O", "4a", 0.1919, 0.4648, 0.1969], ["O", "4a", 0.2299, 0.4702, -0.0074], ["O", "4a", 0.2792, 0.2108, 0.9239], ["O", "4a", 0.3592, 0.0994, 0.1155], ["O", "4a", 0.3861, 0.1331, 0.3774], ["O", "4a", 0.4262, 0.1631, 0.6606], ["O", "4a", 0.4639, 0.4749, 0.2913]], "relaxed_in": "r²SCAN", "starting_structure": "a guess, made by putting other elements into another crystal's structure, and relaxing or resizing it with learned potentials"}, "ground_state": {"method": "r²SCAN", "program": "dft", "energy_above_hull_meV_per_atom": 0, "magnetic_order": "none"}, "notes_on_the_results": {"notes": ["Every transition is moved up by 1.21 eV, which makes the least direct gap 6.27 eV, as in HSE06. The band gap in HSE06 is 6.20 eV, and without phonons nothing is absorbed between the two.", "The transition across r²SCAN's least direct gap, at Γ, is forbidden or nearly so: its Kane energy 2|p|²/m is under 0.01 eV. The first transition at that point whose mean Kane energy is 1 eV or more lies 0.96 eV higher.", "Direct absorption that is under 1 per μm, but can still matter in a thick piece, begins at the least direct gap of 6.27 eV.", "Some polarisation reaches 1 per μm at 6.75 eV, and at 6.95 eV all of them do, a spread of 0.20 eV. The first polarisation lies nearly perpendicular to the ab plane and the last at 5° from a, 89° apart.", "Up to 13 eV, the mean ε₂, smoothed by 0.1 eV, has peaks of 1.2 at 8.2 eV, 1.4 at 10.0 eV and 1.5 at 11.4 eV."]}, "run_times": {"this_property": ["HSE06 single point with band energies (52 atoms, 8 k-points, bands at 3 k-points): 54 s on 16 vCPUs (Intel Xeon).", "r²SCAN single point with independent-particle optics (52 atoms, 30 k-points, 240 bands, k·p interpolation between the k-points): 79 s on 16 vCPUs (Intel Xeon).", "r²SCAN single point with independent-particle optics (52 atoms, 30 k-points, 1 k-point for the optics, 88 empty bands): 27 s on 16 vCPUs (Intel Xeon).", "Together these used 43 vCPU-minutes."]}}